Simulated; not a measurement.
{"formula": "ZnBe2Se3", "space_group": "Cc", "property": "point defect", "of": {"defect": "Se vacancy", "site": ["Se", "4a", 0.1394, 0.0951, 0.3934]}, "method": {"name": "r²SCAN supercell at one k-point, searched from several starting structures in PBEsol, corrected for its size, and set against HSE06's band edges", "program": "VASP 6.6.1, with our DFT code for the band edges and the permittivity, and pydefect 0.10.1 for the correction", "known_error": "Seven anion vacancies' levels were 0.6 eV from measured ones on average; formation energies were 0.5 eV off for Schottky and Frenkel pairs, nearly all in halides, and a like calculation of neutral oxygen vacancies was 0.8 eV off."}, "notes": ["The remaining notes are on the crystal's structure and ground state.", "The gap in r²SCAN is typically 20 to 30% too narrow, by our tests."], "caution": "Some of these results are doubtful; see the notes after them.", "values": {"host_band_gap_eV": 3.53, "stable_charges": [2, 0, -2], "further_charges_may_be_stable": true, "transition_levels": [{"charges": "+2/0", "above_valence_band_eV": 1.23, "below_conduction_band_eV": 2.3}, {"charges": "0/-2", "above_valence_band_eV": 2.86, "below_conduction_band_eV": 0.67}], "formation_energy_with_fermi_level_at_valence_band_top_eV": {"+2": -0.23, "+1": 1.31, "0": 2.23, "-1": 5.11, "-2": 7.95, "-3": 12.07}, "formation_energy_with_fermi_level_in_mid_gap_eV": 2.23, "growth_for_these_energies": {"favours_the_defect": "most", "chemical_potentials_from_elements_at_0_K_eV": {"Se": -1.7}, "in_equilibrium_with": ["the phases into which the crystal would decompose, in its place", "elemental Zn", "solid ZnSe from the Materials Project"]}, "opposite_growth": {"chemical_potentials_from_elements_at_0_K_eV": {"Se": 0.0}, "in_equilibrium_with": ["the phases into which the crystal would decompose, in its place", "elemental Se"], "adds_to_formation_energy_eV": 1.7}, "capture_of_a_carrier": {"charge_before": 2, "captures": "electron", "zero_phonon_line_eV": 1.99, "relaxation_energy_eV": 0.83, "mean_phonon_energy_meV": 18, "huang_rhys_factor": 45.0, "classical_barrier_to_nonradiative_capture_eV": 0.41, "emission_peak_if_radiative_eV": 1.16, "emission_width_at_300_K_eV": 0.5}}, "structure": {"cell": {"a": 6.517, "b": 11.322, "c": 6.505, "beta": 109.1}, "sites": [["Zn", "4a", 0, 0.0863, 0], ["Be", "4a", -0.0002, 0.4167, 0.0014], ["Be", "4a", 0.002, 0.2543, 0.502], ["Se", "4a", 0.1047, 0.4183, 0.3682], ["Se", "4a", 0.1349, 0.2621, 0.8701], ["Se", "4a", 0.1394, 0.0951, 0.3934]], "relaxed_in": "r²SCAN", "starting_structure": "a calculated one from the Alexandria database"}, "ground_state": {"method": "r²SCAN", "program": "our DFT code", "energy_above_hull_meV_per_atom": 14, "magnetic_order": "none"}, "notes_on_the_results": {"notes": ["Charges from +2 to −4 were calculated, in a supercell of 48 atoms whose images lie 9.9 Å apart. There, at one mean-value k-point, away from Γ, VASP relaxed 22 defect structures with PBEsol, and then, with r²SCAN, the best at each charge that the defect held. A relaxation stops, often at its first step in the second functional, once it is predicted to gain under 4 meV more in the first or 8 meV in the second, and that gain is counted. One that runs out of steps may have up to 50 meV left. The size correction (after Kumagai and Oba) uses a static permittivity of 8.2 to 8.3 by axis. Of three sites it is on the one that is lowest at a charge of +2, by 0.06 and 0.10 eV in PBEsol. Its other charges were started only there, and on another site its levels may differ.", "Aligned by the mean electrostatic potential, HSE06's valence-band top lies 0.33 eV below r²SCAN's, and its conduction-band bottom 0.08 eV above r²SCAN's, whose gap is 3.12 eV with the supercell's settings. Unless it is said below, a deep level stays put while those edges move, so its depth changes by that edge's shift.", "The level (+2/0) takes more than one electron at once (negative U), and there the charge +1 lies 0.31 eV higher. The level (0/−2) takes more than one electron at once, but there the charge −1 lies 0.02 eV higher, so near that a negative U isn't shown.", "At a charge of +2, its 2 nearest Be (at first 2.23 Å away) move about 0.55 Å outwards, and its 2 nearest Zn (at first 2.43 Å away) move about 0.5 Å outwards. At a charge of 0, its 2 nearest Be (at first 2.23 Å away) move by 0.1 to 0.4 Å outwards, and its 2 nearest Zn (at first 2.43 Å away) move about 0.65 Å inwards. At a charge of −2, one Zn atom nearby moves 1.6 Å towards the site, and then has 1 Be at 2.25 Å and 1 Zn at 2.62 Å, while one other Zn atom moves 1.0 Å towards the site.", "These energies put the crystal 14 meV per atom above its competing phases of other formulas, which is within the functional's error, so it is taken as level with them, which narrows the chemical potentials' range or fixes them.", "At a charge of +2 the defect can capture an electron from the conduction-band bottom, which frees 1.99 eV. The atoms then move, by 8.2 amu^½ Å in mass-weighted distance, and give 0.83 eV to phonons, so the emission peaks at 1.16 eV. Of that relaxation, 0.08 eV is the correction for the cell's size, mostly for the ions' polarisation beyond it. The motion and its forces are only those within the cell. By the forces that set off that motion, the phonons' mean energy is 18 meV, and so the Huang–Rhys factor is 45. That makes the band 0.29 eV wide at half its height in the cold, and 0.50 eV at 300 K. The two states' parabolas cross 0.41 eV up, which is the classical barrier to capture without light. Any error in HSE06's gap passes into these energies. This capture is at the level (+2/+1), 1.54 eV above the valence-band top and 1.99 eV below the conduction-band bottom. That isn't among the levels above, since the state at a charge of +1 misses being stable by 0.31 eV where it comes nearest. In that state, with one unpaired electron and 48% of the atoms' spin on two Zn, its 2 nearest Be (at first 2.23 Å away) move about 0.4 Å outwards, and its 2 nearest Zn (at first 2.43 Å away) move about 0.2 Å inwards. Stiff modes rule the phonons' mean energy, so the Huang–Rhys factor is a lower bound. In our tests in GaN, this method's emission peaks were 0.15 to 0.9 eV too low.", "With the Fermi level at the valence-band top, the formation energy is 16.64 eV at a charge of −4. By these runs that charge is never stable, and in a larger cell the defect may not keep it.", "With the Fermi level less than 0.12 eV above the valence-band top its energy is below zero, so it would form until it had pushed the Fermi level back.", "The size correction reaches 2.7 eV, so the energy at a charge of −3 is less sure. Only the nearest neighbours are listed, so longer bonds may be left out. HSE06 often makes so wide a gap too narrow, by a few tenths of an eV or, in the widest, by over 2 eV, so levels may lie further from one edge or both than is given, and one just inside the true gap may be missed. The edges' error also passes into the formation energies of charged states, and of those with a shallow or localised carrier."]}, "run_times": {"this_property": ["Our DFT code, r²SCAN single point (12 atoms, 36 k-points): 9 s on 4 vCPUs (Intel Xeon 6975P-C).", "Our DFT code, HSE06 single point with band energies (12 atoms, 3×3×3 k-mesh, bands at 3 k-points): 64 s on 16 vCPUs (Intel Xeon Platinum 8488C).", "Our DFT code, r²SCAN single point with band energies (12 atoms, 100 k-points, bands at 4 k-points): 15 s on 4 vCPUs (AMD EPYC 9R14).", "Our DFT code, r²SCAN DFPT Γ-point phonons, permittivity and Born charges with their ground state (12 atoms, 36 k-points, further k-points of its own for the field's response): 31 s on 16 vCPUs (AMD EPYC).", "pydefect, finite-size charge corrections, 26 runs: 2 to 3 s each on 4 vCPUs, summing to 53 s.", "Its runs, timed or not, include those on the perfect crystal, and any on an element, but not those behind its hull of competing phases."]}}